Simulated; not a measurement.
{"formula": "La2AcO4Br", "space_group": "P4/mmm", "property": "spin–orbit splittings at the band edges", "method": {"name": "r²SCAN with spin–orbit coupling", "program": "dft", "known_error": "In our tests on 11 semiconductors with no atom heavier than tellurium, r²SCAN's split-off energies were typically 5% under the measured ones (in Carrier and Wei, arXiv:cond-mat/0403409), while its gaps are usually too narrow, and its spin splittings have had only one test against measurement (Sakano et al., arXiv:1205.3005)."}, "notes": ["The bands, and so the gap, were made self-consistent with spin–orbit coupling, with no atom moved.", "The crystal has an inversion, which with time reversal keeps every level twofold, so no band's spins are split.", "Coordinates of k are in the reciprocal axes of the conventional cell.", "The remaining notes are on the crystal's structure and ground state.", "The gap in r²SCAN is typically 20 to 30% too narrow, by our tests."], "structure": {"cell": {"a": 4.156, "c": 9.654}, "sites": [["La", "2g", 0, 0, 0.2669], ["Ac", "1c", 0.5, 0.5, 0], ["O", "4i", 0, 0.5, 0.1621], ["Br", "1d", 0.5, 0.5, 0.5]], "relaxed_in": "r²SCAN", "starting_structure": "a calculated one from the Alexandria database"}, "values": {"r²SCAN_gap_without_the_coupling_eV": 3.15, "r²SCAN_gap_with_the_coupling_eV": 3.1, "valence_top_at": "near k = (0.32, 0.32, 0.5)", "conduction_bottom_at": "Γ", "valence_spin_splitting_meV": 0, "valence_spin_splitting_coefficient_α_eV_Å": 0, "conduction_spin_splitting_meV": 0, "conduction_spin_splitting_coefficient_α_eV_Å": 0}, "ground_state": {"method": "r²SCAN", "program": "dft", "energy_above_hull_meV_per_atom": 44, "magnetic_order": "none"}, "notes_on_the_results": {"notes": ["Without the coupling, neither edge is a threefold level that lies clear of the other bands, so no split-off energy is given."]}, "run_times": {"this_property": ["r²SCAN+SOC single point with band energies (8 atoms, 64 k-points, with a search for the band edges over many further k-points): 1.9 min on 16 vCPUs (Intel Xeon)."]}}